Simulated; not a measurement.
{"formula": "Na5TbMo4O16", "space_group": "I4_1/a", "property": "band gap", "method": {"name": "HSE06, without phonons or spin–orbit coupling", "program": "our DFT code"}, "notes": ["Real 4f levels can lie within the gap, and absorb light below it.", "The remaining notes are on the crystal's structure and ground state.", "Tb is calculated as trivalent, with its 4f electrons held in the core, so their moment and levels are left out. Its PAW file is pslibrary's, regenerated with an added f projector that was set by agreement with VASP."], "values": {"band_gap_eV": 5.39, "gap_type": "direct", "valence_top_at": "Γ", "conduction_bottom_at": "Γ", "least_direct_gap_eV": 5.39}, "structure": {"origin_choice": 2, "cell": {"a": 11.396, "c": 11.337}, "sites": [["Na", "4a", 0, 0.25, 0.125], ["Na", "16f", 0.1209, 0.0458, 0.8436], ["Tb", "4b", 0, 0.25, 0.625], ["Mo", "16f", 0.0937, 0.0682, 0.3623], ["O", "16f", 0.0302, 0.3981, 0.275], ["O", "16f", 0.0611, 0.363, 0.7897], ["O", "16f", 0.0829, 0.4299, 0.5614], ["O", "16f", 0.1803, 0.4655, 0.9809]], "relaxed_in": "r²SCAN", "starting_structure": "a measured one from the Crystallography Open Database"}, "ground_state": {"method": "r²SCAN", "program": "our DFT code", "energy_above_hull_meV_per_atom": 0, "band_gap_eV": 4.3, "magnetic_order_without_4f_moments": "none"}, "notes_on_the_results": {"notes": ["The remaining notes are on the crystal's structure and ground state.", "Tb's filled 4f level can really lie above the anions' bands, and narrow the gap greatly. Tb₂O₃'s measured optical gap is 3.8 eV (quoted by Gillen et al., arXiv:1208.0503), while in our test HSE06 gave 5.1 with Tb's 4f shell frozen."], "on_the_method": {"known_error": "In our tests on 35 oxides of early transition metals to which it gave over 4 eV, HSE06's gap was always wider than the measured one, mostly an edge of absorption, by 1.0 eV on average."}}, "run_times": {"this_property": ["Our DFT code, HSE06 single point with band energies (52 atoms, 2×2×2 k-mesh, bands at 1 k-point): 4.6 min on 16 vCPUs (AMD EPYC)."]}}